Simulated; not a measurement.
{"material": "amorphous Bi₅₈Nb₃₅Ti₇ oxide", "nominal_atomic_percent": {"Bi": 20.1, "Nb": 12.13, "O": 65.34, "Ti": 2.43}, "how_its_cells_were_made": "The learned potential PET-MAD-S 1.6 cooled 6 melts of about 100 atoms (starting temperature 3400 to 4100 K) at 74 to 90 K/ps, with its pressure corrected to DFT's, to 45% of their starting temperature, and then to 300 K in a few ps. VASP, in r²SCAN+rVV10 without spin, then relaxed each glass's atoms and volume at 0 K. Springs kept the hot anions from pairing. So fast a quench leaves more disorder than a real glass has, and the composition may really crystallise or unmix.", "cell": "Number 6 of 6. One cell's values scatter about the glass's.", "atoms_in_the_cell": {"Bi": 20, "Nb": 12, "O": 66, "Ti": 3}, "structure": {"method": "A learned potential's quench, last relaxed in r²SCAN+rVV10 by our DFT code.", "cubic_cell_side_angstrom": 11.588, "positions_angstrom": {"Bi": [[7.48, 7.25, 5.79], [1.65, 10.6, 1.2], [5.11, 4.45, 4.72], [4.33, 3.81, 8.74], [7.9, 6.85, 2.09], [10.55, 5.42, 4.62], [4.75, 0.06, 10.16], [10.5, 0.99, 5.61], [6.34, 7.95, 9.16], [11.11, 0.18, 9.64], [5.03, 10.59, 6.44], [10.7, 9.12, 4.17], [10.18, 5.89, 9.61], [7.6, 3.78, 7.55], [1.48, 3.02, 10.95], [1.78, 7.16, 3.1], [4.24, 1.38, 2.02], [2.05, 0.24, 4.93], [3.62, 7.2, 6.56], [7.37, 11.46, 3.62]], "Nb": [[7.19, 9.62, 0.41], [1.74, 3.73, 5.9], [9.63, 9.07, 7.92], [7.72, 3.23, 2.89], [10.32, 1.38, 2.17], [7.85, 0.14, 7.6], [7.16, 4.04, 11.33], [1.46, 2.82, 2.9], [4.76, 7.4, 0.78], [8.22, 0.8, 11.35], [1.75, 9.47, 8.93], [4.67, 9.15, 3.27]], "O": [[4.04, 5.99, 8.45], [5.49, 6.34, 5.54], [0.13, 1.54, 3.76], [5.78, 4.99, 10.69], [2.65, 4.51, 9.98], [9.98, 1.49, 0.01], [11.26, 9.29, 8.85], [6.31, 9.74, 10.23], [8.21, 8.96, 1.9], [8.72, 4.24, 1.17], [0.06, 10.75, 5.27], [9.46, 0.2, 3.77], [3.39, 10.17, 9.51], [0.22, 7.23, 4.69], [0.94, 10.68, 10.79], [6.96, 2.29, 10.73], [6.77, 7.65, 0.07], [2.66, 2.47, 4.52], [3.38, 8.35, 1.8], [11.54, 2.93, 1.63], [11.29, 11.49, 1.69], [10.93, 5.79, 2.43], [3.05, 5.07, 5.6], [6.38, 3.53, 1.48], [2.68, 3.23, 7.51], [5.48, 9.34, 1.46], [6.72, 1.92, 3.85], [6.17, 8.85, 4.26], [1.03, 1.72, 6.32], [5.64, 6.7, 2.3], [8.28, 1.86, 6.82], [5.91, 0.12, 7.98], [8.43, 5.36, 6.48], [4.5, 7.7, 10.4], [7.2, 11.17, 5.73], [5.67, 3.7, 6.6], [3.56, 0.31, 0.39], [9.53, 2.96, 3.43], [4.37, 10.96, 3.53], [8.98, 7.6, 8.95], [8.26, 0.66, 9.38], [8.78, 10.55, 11.31], [9.92, 6.45, 0.02], [7.26, 4.7, 3.9], [7.78, 9.68, 7.97], [3.35, 6.19, 0.39], [0.19, 4.51, 6.44], [9.73, 11.11, 7.36], [3.35, 1.63, 9.4], [3.32, 8.24, 4.35], [1.16, 11.32, 8.26], [2.86, 3.22, 1.73], [8.51, 4.64, 10.0], [11.58, 4.52, 11.07], [0.62, 2.05, 9.22], [1.81, 7.63, 9.75], [0.81, 8.99, 2.78], [8.36, 1.37, 1.77], [2.22, 9.01, 7.26], [2.22, 0.86, 2.54], [5.14, 8.63, 7.41], [8.72, 7.1, 4.09], [6.65, 11.52, 0.65], [0.98, 4.32, 3.97], [3.31, 0.44, 6.83], [9.88, 8.35, 6.28]], "Ti": [[3.1, 6.43, 10.12], [10.47, 4.95, 0.94], [2.14, 1.32, 8.0]]}}, "density": {"method": "The volume that VASP's r²SCAN+rVV10 gave after the learned potential's quench.", "known_error": "It was 4% from the measured density (root mean square) in 45 oxide glasses and dense films.", "g_per_cm3": 6.93}, "thermal_conductivity": {"method": "Calculated by the harmonic theory of Allen and Feldman, in r²SCAN+rVV10 without spin, by our plane-wave PAW DFT code. That relaxed the cell's atoms again at its volume, to 0.003 eV/Å, and found its force constants by perturbation theory, at 500 eV and Γ. They were interpolated to 4×4×4 wavevectors, with the long-ranged forces of the Born charges. A mode's diffusivity sums its couplings to the others by the heat flux, and we gave that sum's delta function a Gaussian's standard deviation of 0.94 meV, which is four spacings of the lower half of the modes. The modes have Bose–Einstein statistics, and the structure is frozen at every temperature. Anharmonicity, the long free paths of sound waves, any electrons' heat and a film's interfaces are left out.", "known_error": "It usually reads low, and it failed its check on films. For about 55 bulk oxide glasses at room temperature, it gave a median 0.8 of the measured value, and 0.65 to 1.1 for eight in ten. About a quarter of those were measured as diffusivities, which we multiplied by our own heat capacities. For 19 oxide and nitride films the median was 0.8 too, but that range was 0.5 to 1.6, and it predicted the changes between one laboratory's films no better than assuming none. In–Zn and In–Ga–Zn oxides read 0.45 to 0.75, and no oxide of Hf or Zr could be checked. Other temperatures are nearly unchecked, and the cold values can be much lower still, as Si₃N₄'s was at 100 K.", "at_300_k_w_per_m_k": 0.587, "along_x_y_and_z_at_300_k_w_per_m_k": [0.567, 0.587, 0.608], "by_temperature_w_per_m_k": {"100 K": 0.295, "150 K": 0.403, "200 K": 0.485, "250 K": 0.545, "300 K": 0.587, "400 K": 0.641, "500 K": 0.671, "600 K": 0.689}}, "dielectric_response": {"method": "Perturbation theory in r²SCAN+rVV10 by our DFT code, on a shifted 2×2×2 mesh, with the ions' part from the harmonic modes at Γ. One soft mode can dominate that part in a cell.", "known_error": "These weren't themselves checked against measurements. In 356 oxide cells both constants were a median 2% above those of a method in VASP, whose static constant erred by about 25% against measured oxides. That one was 1.6 to 1.8 times too high for five of nine films with much La or Zr, and only 0.4 to 0.6 of the four highest measured constants, those of Nb₂O₅, SrTa₂O₆, LaLuO₃ and a bismuth borate.", "electronic_dielectric_constant": 5.09, "static_dielectric_constant": 29.0, "mean_born_charges_e": {"Bi": 4.3, "Nb": 5.85, "O": -2.59, "Ti": 4.95}}, "run_times": ["r²SCAN+rVV10 relaxation, perturbation theory with a field and Allen–Feldman sums in our DFT code (101 atoms): 839 s on 16 vCPUs (AMD EPYC)."]}